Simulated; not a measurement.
{"material": "amorphous SiO₂/largely crystalline HfO₂ with an oxide layer of Bi, at 10.9×10¹⁴ cations/cm²", "family": "thinner and thicker dipole layers between amorphous silica and largely crystalline hafnia", "design": {"dopant": "Bi", "codopant": null, "share": 50, "cations": 12}, "added_cations_1e14_per_cm2": {"Bi": 10.88}, "method": "Learned potentials made this structure. NEP89 quenched the two films, and PET-MAD relaxed them, and then, with every mass set to 25 u, melted the middle of the stack at 5000 K, held it at 3200 K for 4.5 ps, cooled it to 1400 K in 9 ps and then to 100 K, and relaxed it. r²SCAN at 500 eV (PAW, Γ point, dipole correction) then relaxed it for up to 12 steps, towards 0.12 eV/Å. Atoms tagged 0 stayed where the potentials put them, and those tagged 2 moved as one body. The undoped stacks' and crystalline oxides' values were calculated beforehand in the DFT code, with the same PAW files. A threshold shift is the vacuum step of a blank, which is the same stack with a layer of HfO₂, less this stack's. The blank's layer has as many cations as this one. What HSE06 adds to the blank is taken from a blank with eight. No cell was tested for whether bonds still join the silica to the hafnia.", "check_against_measurements": "At this dose the method failed its check. With La, Al and Y, mean shifts from the blank were 0.37 V off, where predicting no shift gives 0.29, though the three came out in the measured order. From the stack with no layer, which wasn't the check's zero, they were 0.20 V off. The measured values were interpolated or scaled from other doses, and the other elements and quantities are unchecked at this one. No measured shift was compared for Bi.", "limits": "There is no silicon channel, gate metal or fixed charge, and the layer was put at the interface by hand. The potentials have no explicit long-range electrostatics. PET-MAD's energies favour large dipoles more than r²SCAN's do, so it probably exaggerates differences between layers. The slab's free faces can set its gap. The melt's height is fixed by an assumed volume for each oxide, which the added thickness mostly repeats.", "note": "This is one small glass. Its step scatters from glass to glass by 0.6 to 1.2 V, depending on the layer, so only the mean of many is a prediction. A state's shares are as the DFT code divides it among the atoms, and another division would give other shares.", "zero_of_the_shifts": "The blank only adds HfO₂ to HfO₂, which should shift nothing, yet its vacuum step lies 0.41 ± 0.05 V from that of the stack with no layer, for an unknown cause. So the zero of these shifts is unsure by about that much, and those from the blank were mostly more negative than the measured ones.", "threshold_shift_of_all_cells_V": {"mean": -0.987, "standard_error": 0.062, "cells": 127, "mean_from_the_stack_with_no_layer": -0.577}, "r2SCAN": {"vacuum_step_hafnia_less_silica_eV": -0.973, "slab_gap_eV": 2.861, "highest_filled_state_shares": {"O": 0.76, "Si": 0.0, "Hf": 0.04, "Bi": 0.19}, "lowest_empty_state_shares": {"O": 0.44, "Si": 0.01, "Hf": 0.05, "Bi": 0.5}, "threshold_shift_V": -1.051, "largest_force_left_eV_per_angstrom": 0.383, "dopants": {"Bi": {"effective_coordination_number": 4.06, "oxygen_bond_angstrom": 2.229, "share_of_its_oxygens_on_Si": 0.45, "share_of_its_oxygens_on_Hf": 0.45}}, "Si_O_Si_bridges": 39, "oxygens_on_one_Si": 18, "O_O_bonds": 0}, "structure_from_the_learned_potentials": {"cell_angstrom": [10.5, 10.5, 31.0], "elements": "O Si Si Si O O O Si O O O O O O O Si O O Si Si O O Si O O Si O O Si O Si O Si O Si O O O Si O O O O O Si Si O O O Si O O O O Si O O Si O O O O O Si O Si O Si Si Si O O O O O Hf O Hf O O Hf Hf Hf Hf Hf O O O Hf O O O O Hf O Hf O O O O O O O O O O O O O Hf O Hf Hf O Hf Hf O O O O Hf Hf O O O Hf O O Hf O Hf Hf Hf O O O Hf O O O O Hf O O O Bi O Bi Bi O O O Bi O O O O O Bi Bi O O O O O O Bi O Bi Bi Bi O Bi Bi", "tags": "111010100110101011000100100011101000011111101111011010101000010100111010111121111111212121222221221212221222122122211111211122211122221122122121111111111111111111111111111111", "positions_angstrom": [[4.871, 5.008, 18.889], [6.787, 9.249, 10.428], [3.432, 4.263, 18.93], [6.634, 8.382, 7.389], [9.235, 8.828, 13.289], [3.826, 2.789, 8.704], [7.62, 8.098, 11.218], [9.465, 2.589, 8.156], [0.504, 2.255, 7.693], [2.921, 6.945, 17.058], [2.77, 4.267, 17.445], [0.215, 10.23, 7.65], [5.308, 9.102, 11.048], [9.564, 5.928, 5.969], [7.57, 0.139, 10.637], [0.152, 10.073, 6.015], [1.149, 6.305, 10.176], [6.726, 2.544, 10.217], [8.408, 1.641, 5.72], [4.251, 2.934, 7.164], [5.741, 6.997, 7.39], [7.277, 7.055, 15.61], [5.97, 5.375, 7.311], [7.142, 5.053, 6.248], [7.424, 4.853, 11.196], [5.689, 0.572, 5.982], [8.088, 7.968, 6.845], [10.138, 7.206, 8.28], [1.128, 5.032, 11.103], [3.901, 5.531, 13.799], [6.362, 4.114, 10.206], [8.391, 1.663, 7.354], [3.584, 3.158, 10.279], [6.766, 9.087, 8.831], [2.854, 0.858, 6.027], [1.548, 0.157, 5.355], [4.211, 0.313, 5.312], [1.308, 0.897, 9.863], [0.568, 7.694, 9.558], [8.681, 4.128, 13.429], [4.813, 4.201, 10.718], [2.57, 3.194, 13.875], [1.548, 5.316, 12.65], [4.683, 4.481, 6.865], [1.993, 5.65, 16.895], [4.558, 0.013, 15.92], [5.013, 1.578, 15.961], [9.232, 2.146, 9.69], [3.076, 2.492, 6.102], [8.834, 4.925, 12.031], [1.831, 8.628, 9.308], [6.43, 4.784, 8.747], [8.532, 1.935, 12.142], [9.149, 4.119, 7.76], [8.762, 2.49, 13.668], [2.651, 0.53, 7.638], [5.656, 7.586, 13.741], [9.586, 7.378, 6.746], [9.504, 0.503, 5.321], [8.792, 3.213, 5.321], [6.974, 1.133, 5.131], [2.174, 3.98, 10.458], [6.045, 9.573, 6.476], [8.02, 1.666, 10.65], [5.433, 1.809, 7.018], [8.686, 4.574, 6.266], [10.152, 8.348, 10.751], [9.096, 7.996, 11.927], [2.447, 4.815, 13.929], [1.196, 0.878, 8.271], [9.194, 6.438, 12.367], [10.424, 8.464, 5.849], [8.407, 3.128, 22.13], [1.472, 2.586, 22.058], [0.075, 2.95, 19.931], [8.484, 6.927, 20.427], [10.163, 1.305, 24.054], [3.136, 3.945, 21.768], [4.949, 7.87, 22.117], [8.629, 2.095, 17.923], [3.035, 8.694, 18.254], [10.318, 3.875, 21.742], [10.227, 9.424, 21.729], [6.574, 9.402, 21.816], [6.663, 5.084, 25.442], [1.43, 5.179, 22.172], [4.914, 9.036, 25.807], [4.828, 2.756, 22.248], [4.914, 7.668, 24.336], [10.341, 0.148, 19.966], [3.158, 3.833, 23.856], [6.663, 6.551, 24.048], [10.166, 3.833, 23.86], [10.162, 5.082, 25.445], [3.161, 1.304, 24.051], [6.842, 8.893, 18.057], [4.91, 3.786, 25.807], [1.415, 9.032, 25.808], [6.956, 5.656, 20.752], [10.162, 6.552, 24.052], [6.662, 3.012, 19.922], [1.415, 3.786, 25.819], [1.412, 0.975, 25.869], [8.413, 0.979, 25.868], [5.825, 9.573, 16.352], [8.409, 6.23, 25.866], [6.67, 3.831, 23.859], [4.914, 0.977, 25.861], [4.675, 5.215, 21.63], [4.913, 2.418, 24.336], [6.67, 9.081, 23.853], [1.65, 1.301, 20.137], [1.412, 7.667, 24.334], [1.412, 6.229, 25.866], [8.413, 7.669, 24.334], [1.266, 6.599, 20.726], [3.362, 10.103, 16.906], [3.242, 2.865, 19.822], [2.976, 8.203, 12.313], [5.911, 4.317, 15.539], [10.163, 10.329, 25.44], [3.234, 9.304, 21.645], [1.512, 10.474, 21.849], [9.903, 5.497, 20.645], [3.164, 6.553, 24.052], [6.665, 10.332, 25.438], [10.165, 9.082, 23.852], [8.37, 10.383, 21.839], [6.412, 3.915, 21.678], [8.467, 7.856, 22.22], [1.412, 2.42, 24.343], [8.415, 2.422, 24.341], [3.162, 10.329, 25.438], [8.418, 3.787, 25.818], [2.512, 5.154, 19.947], [4.074, 10.176, 14.388], [3.162, 5.081, 25.443], [6.666, 1.303, 24.049], [5.027, 7.953, 18.459], [4.914, 6.229, 25.869], [8.416, 9.036, 25.81], [5.138, 6.728, 20.273], [3.162, 9.081, 23.851], [1.429, 7.935, 22.234], [10.126, 4.364, 11.178], [9.158, 6.637, 16.673], [4.917, 10.404, 21.685], [4.75, 7.14, 11.953], [8.297, 1.46, 20.116], [3.491, 1.909, 11.265], [1.763, 0.051, 12.595], [10.284, 8.001, 20.291], [5.47, 2.72, 14.271], [3.087, 7.668, 20.225], [7.108, 10.466, 19.131], [6.721, 8.143, 20.236], [8.431, 9.147, 16.596], [1.241, 1.43, 18.133], [2.871, 10.065, 10.597], [5.198, 6.352, 15.503], [7.512, 2.044, 14.592], [8.452, 4.744, 17.47], [10.23, 2.035, 14.142], [2.89, 10.205, 19.743], [1.704, 5.342, 15.302], [1.076, 8.682, 17.868], [6.823, 3.39, 17.674], [0.631, 5.708, 17.77], [1.264, 2.113, 12.48], [7.43, 9.054, 14.642], [10.312, 10.282, 17.733], [8.226, 7.345, 18.438], [2.282, 9.138, 14.025], [10.444, 3.293, 17.77]]}, "structure_after_r2SCAN": {"cell_angstrom": [10.5, 10.5, 31.0], "elements": "O Si Si Si O O O Si O O O O O O O Si O O Si Si O O Si O O Si O O Si O Si O Si O Si O O O Si O O O O O Si Si O O O Si O O O O Si O O Si O O O O O Si O Si O Si Si Si O O O O O Hf O Hf O O Hf Hf Hf Hf Hf O O O Hf O O O O Hf O Hf O O O O O O O O O O O O O Hf O Hf Hf O Hf Hf O O O O Hf Hf O O O Hf O O Hf O Hf Hf Hf O O O Hf O O O O Hf O O O Bi O Bi Bi O O O Bi O O O O O Bi Bi O O O O O O Bi O Bi Bi Bi O Bi Bi", "tags": "111010100110101011000100100011101000011111101111011010101000010100111010111121111111212121222221221212221222122122211111211122211122221122122121111111111111111111111111111111", "positions_angstrom": [[5.296, 4.848, 18.05], [6.823, 9.278, 10.422], [3.781, 4.296, 18.234], [6.634, 8.382, 7.389], [9.328, 8.974, 13.214], [3.826, 2.789, 8.704], [7.697, 8.164, 11.216], [9.465, 2.589, 8.156], [0.504, 2.255, 7.693], [3.065, 7.085, 16.402], [2.96, 4.439, 16.848], [0.215, 10.23, 7.65], [5.362, 9.102, 11.064], [9.564, 5.928, 5.969], [7.548, 0.197, 10.613], [0.152, 10.073, 6.015], [1.274, 6.313, 10.035], [6.775, 2.636, 10.386], [8.408, 1.641, 5.72], [4.251, 2.934, 7.164], [5.741, 6.997, 7.39], [7.333, 7.371, 15.109], [5.97, 5.375, 7.311], [7.142, 5.053, 6.248], [7.359, 5.014, 11.223], [5.689, 0.572, 5.982], [8.088, 7.968, 6.845], [10.138, 7.206, 8.28], [1.088, 5.043, 10.946], [3.825, 5.563, 13.76], [6.355, 4.188, 10.238], [8.391, 1.663, 7.354], [3.553, 3.211, 10.248], [6.766, 9.087, 8.831], [2.854, 0.858, 6.027], [1.548, 0.157, 5.355], [4.211, 0.313, 5.312], [1.308, 0.881, 9.863], [0.628, 7.7, 9.5], [8.738, 4.144, 13.327], [4.778, 4.265, 10.685], [2.559, 3.24, 13.799], [1.516, 5.298, 12.48], [4.683, 4.481, 6.865], [2.077, 5.826, 16.542], [4.734, 0.464, 15.606], [4.882, 2.078, 15.778], [9.237, 2.167, 9.685], [3.076, 2.492, 6.102], [8.821, 5.029, 11.985], [1.855, 8.662, 9.196], [6.43, 4.784, 8.747], [8.719, 1.863, 12.146], [9.149, 4.119, 7.76], [8.802, 2.519, 13.65], [2.651, 0.53, 7.638], [5.009, 7.978, 13.83], [9.586, 7.378, 6.746], [9.504, 0.503, 5.321], [8.792, 3.213, 5.321], [6.974, 1.133, 5.131], [2.088, 3.935, 10.322], [6.045, 9.573, 6.476], [8.071, 1.698, 10.692], [5.433, 1.809, 7.018], [8.686, 4.574, 6.266], [10.243, 8.311, 10.733], [9.178, 8.055, 11.913], [2.367, 4.855, 13.796], [1.196, 0.878, 8.271], [9.192, 6.516, 12.446], [10.424, 8.464, 5.849], [8.639, 3.098, 21.43], [1.718, 2.597, 21.368], [0.341, 3.013, 19.239], [8.63, 6.912, 19.745], [10.371, 1.318, 23.338], [3.403, 3.966, 21.07], [5.088, 7.86, 21.424], [8.961, 2.042, 17.234], [3.229, 8.843, 17.682], [10.553, 3.898, 21.043], [10.439, 9.407, 21.006], [6.832, 9.47, 21.055], [6.871, 5.097, 24.726], [1.687, 5.172, 21.272], [5.122, 9.049, 25.091], [5.043, 2.739, 21.53], [5.122, 7.681, 23.62], [10.584, 0.153, 19.128], [3.366, 3.847, 23.14], [6.87, 6.565, 23.332], [10.374, 3.846, 23.144], [10.37, 5.096, 24.729], [3.368, 1.318, 23.335], [6.977, 8.998, 17.621], [5.118, 3.8, 25.091], [1.623, 9.046, 25.092], [7.136, 5.6, 20.024], [10.37, 6.566, 23.336], [6.877, 2.904, 19.262], [1.623, 3.799, 25.103], [1.62, 0.988, 25.153], [8.62, 0.992, 25.152], [6.033, 10.17, 16.179], [8.617, 6.244, 25.15], [6.878, 3.844, 23.143], [5.122, 0.99, 25.145], [4.992, 5.2, 21.091], [5.121, 2.431, 23.62], [6.878, 9.094, 23.137], [1.82, 1.353, 19.463], [1.62, 7.68, 23.618], [1.619, 6.242, 25.15], [8.621, 7.683, 23.618], [1.435, 6.616, 19.853], [3.449, 10.254, 16.272], [3.41, 2.963, 19.133], [2.974, 8.207, 12.015], [6.146, 4.484, 15.016], [10.371, 10.343, 24.724], [3.431, 9.364, 20.998], [1.673, 10.503, 21.13], [10.034, 5.519, 20.043], [3.372, 6.566, 23.336], [6.873, 10.346, 24.722], [10.373, 9.095, 23.136], [8.66, 10.454, 21.222], [6.666, 3.871, 20.982], [8.61, 7.905, 21.497], [1.62, 2.433, 23.627], [8.623, 2.435, 23.625], [3.37, 10.342, 24.722], [8.626, 3.8, 25.102], [3.225, 5.43, 19.304], [4.512, 10.707, 14.004], [3.37, 5.095, 24.727], [6.874, 1.317, 23.333], [5.197, 7.957, 17.705], [5.122, 6.243, 25.153], [8.624, 9.049, 25.094], [5.228, 6.671, 19.708], [3.37, 9.094, 23.135], [1.581, 7.919, 21.484], [10.03, 4.532, 10.996], [9.176, 6.669, 16.005], [5.122, 10.399, 21.11], [4.743, 7.162, 11.946], [8.588, 1.491, 19.468], [3.469, 2.011, 11.294], [1.981, 0.04, 12.519], [10.41, 8.005, 19.568], [5.379, 2.916, 13.887], [3.261, 7.84, 19.538], [7.192, 10.402, 18.975], [6.803, 8.058, 19.581], [8.528, 9.449, 16.219], [1.492, 1.581, 17.41], [2.936, 10.026, 10.48], [5.251, 6.424, 15.47], [7.437, 2.084, 14.418], [8.606, 4.79, 16.76], [10.226, 2.129, 14.281], [3.186, 10.375, 19.086], [1.458, 5.437, 15.062], [1.31, 8.77, 17.31], [7.002, 3.365, 16.976], [0.984, 5.977, 17.722], [1.363, 2.04, 12.383], [7.503, 9.446, 14.354], [10.645, 10.413, 16.836], [8.328, 7.389, 17.775], [2.925, 9.218, 13.931], [10.671, 3.278, 17.024]]}, "run_times": ["melt and quench of 2 cells with the learned potential PET-MAD, 64 runs (174 atoms): 2,103 to 5,799 s each on 4 vCPUs (AMD EPYC, Intel Xeon).", "r²SCAN relaxation, 127 runs (174 atoms): 125 to 728 s each on 16 vCPUs (AMD EPYC, Intel Xeon).", "HSE06 single point, 4 runs (174 atoms): 515 to 901 s each on 16 vCPUs (AMD EPYC)."]}